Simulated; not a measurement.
{"formula": "Sc12Fe6Ga", "space_group": "Im-3", "property": "relaxed structure and formation energy", "method": {"name": "r²SCAN", "program": "dft", "known_error": "On magnetic metals in our tests, it missed measured formation enthalpies by 0.08 eV per atom and volumes by 2% on average. Its competing phases and elements may have used any of our builds. Put on one zero, their energies agreed within 0.13 meV per atom in nine of ten, but about one magnetic run in fifty ended in another state."}, "notes": ["A learned potential took the relaxation's first steps, and DFT finished it. No distortion of lower symmetry was looked for, except any that an order of spins or orbitals brings, so the crystal may be unstable against one.", "The hull is built from a list of measured and predicted phases of these elements, in the same method. Most of those were relaxed by a learned potential and then loosely by DFT, which in a few left the potential's cell as it was.", "In our tests the cohesive energies of 22 transition metals missed by 0.4 eV per atom on average, and a compound carries its elements' errors in proportion.", "The states at the Fermi level are averaged over about 0.1 eV.", "The formation energy is relative to hcp Sc (ferromagnetic in r²SCAN, unlike the real metal; the moments lower that metal by about 40 meV per Sc atom), ferromagnetic bcc Fe and α-Ga.", "Our list of phases has no other structure of this formula, so none was compared.", "r²SCAN puts the magnetic metals Cr, Fe and Co too low in energy beside many of their compounds, so one that has been made can seem unstable, most of all where that element is among its competing phases. In our tests, the formation energies of CoSb, Co₂P, Zr₂Co, HfCo₂, FeGe, FeSi and Cr₃Si lay about 0.1 to 0.2 eV per atom above measured ones, but those of Pt's alloys with Cr or Fe (CrPt₃, FePt, FePt₃ and Fe₃Pt) lay about as far below.", "r²SCAN can give a metal moments that are too large, or that the real one lacks, and can choose the wrong order."], "values": {"formation_energy_eV_per_atom": -0.052, "energy_above_hull_meV_per_atom": 112, "cohesive_energy_eV_per_atom": 4.22, "band_gap_eV": 0.0, "states_at_fermi_level_per_eV_per_atom": 0.88, "unenhanced_sommerfeld_coefficient_mJ_per_K2_per_mol_of_atoms": 2.07, "density_g_per_cm3": 4.25, "volume_Å3_per_atom": 19.42, "magnetic_order": "ferromagnetic", "kind_of_order_is_decided_in_this_method": true, "net_moment_μB_per_formula_unit": 8.32, "dimensions_of_bonding": 3, "is_polar": false, "nearest_neighbours_Å": {"Fe–Fe": 2.15, "Sc–Fe": 2.55, "Sc–Ga": 3.15}, "neighbours": {"Sc": "4 Fe (1 at 2.55, 2 at 2.79 and 1 at 3.18 Å), 1 Ga at 3.15 Å and 9 Sc (4 at 3.27, 4 at 3.37 and 1 at 3.48 Å)", "Fe": "1 Fe at 2.15 Å and 8 Sc (2 at 2.55, 4 at 2.79 and 2 at 3.18 Å)", "Ga": "12 Sc at 3.15 Å [icosahedron]"}, "lowest_mixture_of_other_formulas": [{"formula": "ScFe2", "space_group": "Fd-3m", "share_of_atoms": 0.474, "formation_energy_eV_per_atom": -0.164, "structure_is_from": "the Materials Project"}, {"formula": "Sc", "share_of_atoms": 0.368}, {"formula": "Sc2Ga", "space_group": "P6_3/mmc", "share_of_atoms": 0.158, "formation_energy_eV_per_atom": -0.543, "structure_is_by_analogy": true}], "energy_above_that_mixture_meV_per_atom": 112}, "structure": {"cell": {"a": 9.037}, "sites": [["Sc", "24g", 0, 0.1927, 0.2899], ["Fe", "12e", 0.1189, 0, 0.5], ["Ga", "2a", 0, 0, 0]], "relaxed_in": "r²SCAN", "before_relaxation": {"source": "a calculated one from the Alexandria database", "space_group": "Im-3", "cell": {"a": 8.959}, "sites": [["Sc", "24g", 0, 0.194, 0.2921], ["Fe", "12e", 0.1184, 0, 0.5], ["Ga", "2a", 0, 0, 0]]}}, "run_times": {"relaxation_and_ground_state": ["The learned potential PET-OMat, first guess at the structure, which DFT may not use (19 atoms): 7 s on 4 vCPUs (AMD EPYC).", "r²SCAN single point, 3 runs (19 atoms): from 24 s (5×5×5 k-mesh, light settings) to 58 s (108 k-points, spin-polarised, light settings) on 4 vCPUs (Intel Xeon), summing to 1.8 min.", "r²SCAN single point, 16 runs (spin-polarised): from 9 s (19 atoms, 5×5×5 k-mesh, light settings) to 2.2 min (76 atoms, 32 k-points, light settings) on 16 vCPUs, summing to 11 min.", "r²SCAN relaxation, 2 runs (spin-polarised): 34 s (19 atoms, 5×5×5 k-mesh, 6 steps) and 90 s (38 atoms, 54 k-points, 5 steps) on 16 vCPUs (Intel Xeon).", "r²SCAN single point with band energies (19 atoms, 256 k-points, bands at 59 k-points, spin-polarised): 62 s on 16 vCPUs (Intel Xeon).", "Together these used 3.8 vCPU-hours."]}}